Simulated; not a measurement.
{"formula": "SrPt4In6", "space_group": "I-42m", "property": "electric field gradients and quadrupole couplings", "method": {"name": "r²SCAN", "program": "dft", "known_error": "These runs use's own PAW data, which differ from the ground state's."}, "notes": ["The gradients are for atoms at rest. Vzz is the tensor's principal value of largest size. A coupling is the size of eQVzz/h, for the isotope's tabulated quadrupole moment Q (Stone, IAEA, INDC(NDS)-0833, 2021). A site's number counts its element's sites in the structure's order.", "Spin–orbit coupling is left out, which can move the gradients at and beside Pt and In. In our tests it moved some heavy elements' by next to nothing, and Bi's in Bi₂Se₃ by over half.", "At Sr, In1 and In2, a coarser mesh of k-points may change the gradient by up to a quarter, or by 0.04 × 10²¹ V/m² where it is small.", "We haven't compared a gradient at Pt with measurement, so the known error doesn't cover it."], "caution": "Some of these results are doubtful; see the notes after them.", "values": {"sites": {"Sr": {"Vzz_1e21_V_per_m2": 7.04, "asymmetry": 0.0, "isotope": "87Sr", "quadrupole_coupling_size_MHz": 51.9, "highest_NQR_line_MHz": 8.66}, "Pt": {"Vzz_1e21_V_per_m2": 11.1, "asymmetry": 0.95, "Vzz_axis": "at 86° to its shortest bond (to In)"}, "In1": {"Vzz_1e21_V_per_m2": -25.9, "asymmetry": 0.69, "isotope": "115In", "quadrupole_coupling_size_MHz": 483, "highest_NQR_line_MHz": 77.3}, "In2": {"Vzz_1e21_V_per_m2": -24.9, "asymmetry": 0.09, "isotope": "115In", "quadrupole_coupling_size_MHz": 465, "highest_NQR_line_MHz": 77.4}}}, "structure": {"cell": {"a": 7.05, "c": 9.985}, "sites": [["Sr", "2a", 0, 0, 0], ["Pt", "8i", 0.1761, 0.1761, 0.4229], ["In", "4c", 0, 0.5, 0], ["In", "8i", 0.1739, 0.1739, 0.7045]], "relaxed_in": "r²SCAN", "starting_structure": "a calculated one from the Alexandria database"}, "ground_state": {"method": "r²SCAN", "program": "dft", "energy_above_hull_meV_per_atom": 15, "magnetic_order": "none"}, "notes_on_the_results": {"notes": ["By Löwdin's projections in the DFT code, Pt's d orbitals hold 9.07 electrons, and dxy + dx²−y² − (dxz + dyz)/2 − dz² is −0.05, with z along the axis of Vzz. These counts move charge from anions to cations, so they compare only between sites with like neighbours, and to about 0.03 electron. A positive imbalance makes Vzz more positive, but uneven p orbitals, which aren't counted, often outweigh it.", "The gradient at Pt is what is left of large parts that cancel.", "Where the asymmetry is near 1, Vzz's sign and axis say little."]}, "run_times": {"this_property": ["r²SCAN single point with electric field gradients (11 atoms, 9×9×9 k-mesh): 78 s on 4 vCPUs (Intel Xeon).", "r²SCAN single point with electric field gradients on a coarser k-mesh as a check (11 atoms, 7×7×7 k-mesh): 44 s on 4 vCPUs (Intel Xeon).", "r²SCAN single point (11 atoms, 7×7×7 k-mesh): 40 s on 4 vCPUs (AMD EPYC).", "Together these used 11 vCPU-minutes."]}}